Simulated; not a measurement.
{"formula": "Cs2CrO4", "space_group": "Pnma", "property": "phonon spectrum", "method": {"name": "harmonic phonons by finite displacements in r²SCAN", "program": "The DFT code for the forces and phonopy 4.13 for the interpolation, with our own scripts for the force constants and sums", "known_error": "In our tests of r²SCAN on insulators without moments, the highest optical frequency at Γ, without any longitudinal shift, was typically 1.3% from the measured one (91 crystals) and the entropy at 298 K 1.2% (62), with nine in ten within about 6 and 4%, but one soft polar mode was 30% too low."}, "notes": ["The force constants are from frozen waves at 8 distinct wavevectors, on a superlattice that is at least 12 Å across.", "The LO–TO splitting is from Born charges and ε∞ found by perturbation theory with r²SCAN.", "The optical frequencies at Γ are without the shift of the longitudinal modes.", "The sums over the modes are given whether or not the crystal survives to each temperature, and leave out anharmonicity and thermal expansion.", "An instability between the calculated wavevectors could be missed, as could a weak one to a uniform strain.", "The Debye temperature is that of a Debye spectrum with the same mean frequency, and can lie far from the usual one, which rests on the sound waves.", "The dispersion's lines are in the reciprocal axes of the conventional cell, and run from Γ up to the wave that doubles the primitive cell. A point with * is interpolated, which is least sure for the lowest branches, and can make a real mode imaginary. At ζ = 0 the longitudinal modes have their shift for that direction.", "Wavevectors q are in the reciprocal axes of the conventional cell.", "The remaining notes are on the crystal's structure and ground state.", "In a chromate or an alkali metal's vanadate, the gap in r²SCAN can be too wide, as four were by 15 to 23% in our tests."], "values": {"has_imaginary_modes": false, "highest_frequency_cm-1": 961, "optical_frequencies_at_gamma_cm-1": [31, 39, 42, 43, 45, 48, 51, 52, 52, 52, 55, 57, 57, 59, 62, 64, 65, 66, 69, 77, 79, 82, 83, 83, 87, 93, 94, 97, 98, 101, 102, 103, 104, 104, 107, 109, 109, 110, 112, 114, 115, 117, 118, 124, 124, 352, 352, 353, 354, 355, 356, 356, 361, 393, 394, 395, 395, 396, 396, 399, 401, 403, 404, 406, 407, 899, 900, 901, 901, 906, 910, 911, 911, 912, 912, 913, 915, 925, 927, 941, 952], "highest_longitudinal_frequency_at_gamma_cm-1": 961, "frequencies_at_zone_boundary_cm-1": {"q = (0, 0, 1/2)": [23, 23, 23, 23, 41, 41, 44, 44, 46, 46, 54, 54, 55, 55, 56, 56, 59, 59, 61, 61, 66, 66, 80, 80, 81, 81, 86, 86, 95, 95, 100, 100, 102, 102, 103, 103, 107, 107, 110, 110, 114, 114, 114, 114, 120, 120, 135, 135, 352, 352, 353, 353, 356, 356, 359, 359, 393, 393, 396, 396, 396, 396, 400, 400, 403, 403, 407, 407, 900, 900, 901, 901, 908, 908, 910, 910, 912, 912, 920, 920, 935, 935, 954, 954], "q = (1/2, 0, 0)": [30, 30, 31, 31, 45, 45, 46, 46, 49, 49, 49, 49, 56, 56, 58, 58, 63, 63, 63, 63, 66, 66, 79, 79, 80, 80, 87, 87, 94, 94, 95, 95, 103, 103, 107, 107, 107, 107, 109, 109, 111, 111, 113, 113, 122, 122, 137, 137, 354, 354, 354, 354, 354, 354, 359, 359, 392, 392, 396, 396, 397, 397, 400, 400, 400, 400, 403, 403, 900, 900, 901, 901, 908, 908, 911, 911, 911, 911, 920, 920, 942, 942, 952, 952], "q = (1/2, 0, 1/2)": [35, 35, 36, 36, 36, 36, 38, 38, 51, 51, 56, 56, 58, 58, 58, 58, 60, 60, 64, 64, 69, 69, 74, 74, 81, 81, 86, 86, 95, 95, 96, 96, 104, 104, 107, 107, 108, 108, 109, 109, 113, 113, 113, 113, 125, 125, 129, 129, 354, 354, 354, 354, 355, 355, 359, 359, 393, 393, 396, 396, 397, 397, 400, 400, 401, 401, 401, 401, 900, 900, 901, 901, 910, 910, 911, 911, 911, 911, 918, 918, 945, 945, 949, 949], "q = (0, 1/2, 0)": [38, 38, 39, 39, 44, 44, 48, 48, 49, 49, 50, 50, 54, 54, 57, 57, 63, 63, 65, 65, 69, 69, 70, 70, 89, 89, 92, 92, 94, 94, 96, 96, 99, 99, 102, 102, 112, 112, 114, 114, 119, 119, 119, 119, 122, 122, 124, 124, 352, 352, 353, 353, 359, 359, 360, 360, 391, 391, 394, 394, 398, 398, 401, 401, 405, 405, 409, 409, 900, 900, 901, 901, 907, 907, 908, 908, 919, 919, 922, 922, 928, 928, 955, 955], "q = (0, 1/2, 1/2)": [39, 39, 42, 42, 43, 43, 46, 46, 49, 49, 50, 50, 53, 53, 56, 56, 60, 60, 66, 66, 70, 70, 71, 71, 87, 87, 93, 93, 95, 95, 95, 95, 101, 101, 101, 101, 111, 111, 114, 114, 117, 117, 121, 121, 122, 122, 124, 124, 352, 352, 353, 353, 360, 360, 360, 360, 390, 390, 394, 394, 398, 398, 401, 401, 406, 406, 409, 409, 899, 899, 900, 900, 906, 906, 908, 908, 919, 919, 925, 925, 925, 925, 956, 956], "q = (1/2, 1/2, 0)": [43, 43, 43, 43, 48, 48, 48, 48, 52, 52, 52, 52, 56, 56, 56, 56, 63, 63, 63, 63, 75, 75, 75, 75, 90, 90, 90, 90, 94, 94, 94, 94, 99, 99, 99, 99, 113, 113, 113, 113, 119, 119, 119, 119, 124, 124, 124, 124, 353, 353, 353, 353, 360, 360, 360, 360, 392, 392, 392, 392, 400, 400, 400, 400, 403, 403, 403, 403, 900, 900, 900, 900, 907, 907, 907, 907, 924, 924, 924, 924, 942, 942, 942, 942], "q = (1/2, 1/2, 1/2)": [44, 44, 44, 44, 47, 47, 47, 47, 51, 51, 51, 51, 55, 55, 55, 55, 63, 63, 63, 63, 74, 74, 74, 74, 90, 90, 90, 90, 94, 94, 94, 94, 100, 100, 100, 100, 112, 112, 112, 112, 121, 121, 121, 121, 122, 122, 122, 122, 353, 353, 353, 353, 360, 360, 360, 360, 393, 393, 393, 393, 399, 399, 399, 399, 403, 403, 403, 403, 900, 900, 900, 900, 907, 907, 907, 907, 922, 922, 922, 922, 944, 944, 944, 944]}, "dispersion_cm-1": {"(ζ, 0, 0)": {"ζ = 0": [0, 0, 0, 31, 39, 42, 43, 45, 48, 51, 52, 52, 53, 55, 57, 57, 59, 63, 65, 66, 67, 69, 77, 79, 82, 83, 83, 87, 93, 94, 97, 98, 101, 103, 104, 104, 107, 107, 109, 110, 112, 113, 115, 117, 118, 119, 124, 150, 352, 352, 353, 354, 355, 356, 356, 361, 393, 394, 395, 395, 396, 396, 399, 401, 404, 405, 405, 407, 899, 900, 901, 901, 906, 910, 911, 911, 912, 912, 913, 925, 927, 941, 952, 961], "ζ = 1/4*": [16, 17, 31, 34, 40, 41, 43, 45, 49, 49, 50, 51, 52, 55, 57, 59, 60, 63, 65, 66, 67, 72, 75, 77, 80, 82, 85, 87, 93, 94, 95, 98, 102, 102, 104, 105, 107, 108, 108, 110, 112, 113, 114, 114, 120, 121, 127, 146, 353, 353, 353, 355, 355, 355, 356, 361, 392, 393, 396, 396, 396, 396, 400, 401, 402, 404, 404, 404, 899, 900, 901, 901, 906, 909, 911, 911, 912, 912, 914, 925, 933, 944, 948, 959], "ζ = 1/2": [30, 30, 31, 31, 45, 45, 46, 46, 49, 49, 49, 49, 56, 56, 58, 58, 63, 63, 63, 63, 66, 66, 79, 79, 80, 80, 87, 87, 94, 94, 95, 95, 103, 103, 107, 107, 107, 107, 109, 109, 111, 111, 113, 113, 122, 122, 137, 137, 354, 354, 354, 354, 354, 354, 359, 359, 392, 392, 396, 396, 397, 397, 400, 400, 400, 400, 403, 403, 900, 900, 901, 901, 908, 908, 911, 911, 911, 911, 920, 920, 942, 942, 952, 952]}, "(0, ζ, 0)": {"ζ = 0": [0, 0, 0, 31, 39, 42, 43, 45, 48, 51, 52, 52, 52, 55, 57, 57, 59, 63, 64, 65, 66, 69, 79, 82, 83, 83, 87, 88, 93, 94, 97, 98, 101, 103, 103, 104, 104, 107, 109, 110, 112, 113, 115, 117, 118, 124, 124, 145, 352, 352, 353, 354, 355, 356, 356, 361, 393, 394, 395, 395, 396, 397, 399, 401, 403, 404, 405, 407, 899, 900, 901, 901, 906, 911, 911, 912, 912, 913, 915, 925, 927, 941, 952, 960], "ζ = 1/4*": [22, 22, 33, 40, 41, 44, 44, 46, 48, 50, 51, 55, 55, 55, 57, 57, 58, 61, 62, 62, 65, 72, 78, 79, 87, 88, 88, 90, 90, 94, 97, 98, 98, 101, 102, 106, 108, 108, 110, 112, 115, 117, 117, 117, 119, 121, 123, 138, 351, 353, 354, 356, 356, 357, 357, 360, 391, 392, 394, 395, 397, 399, 400, 401, 403, 404, 407, 408, 899, 900, 900, 901, 906, 908, 909, 910, 916, 918, 919, 924, 926, 935, 950, 960], "ζ = 1/2": [38, 38, 39, 39, 44, 44, 48, 48, 49, 49, 50, 50, 54, 54, 57, 57, 63, 63, 65, 65, 69, 69, 70, 70, 89, 89, 92, 92, 94, 94, 96, 96, 99, 99, 102, 102, 112, 112, 114, 114, 119, 119, 119, 119, 122, 122, 124, 124, 352, 352, 353, 353, 359, 359, 360, 360, 391, 391, 394, 394, 398, 398, 401, 401, 405, 405, 409, 409, 900, 900, 901, 901, 907, 907, 908, 908, 919, 919, 922, 922, 928, 928, 955, 955]}, "(0, 0, ζ)": {"ζ = 0": [0, 0, 0, 31, 39, 42, 43, 45, 48, 51, 52, 52, 52, 55, 57, 57, 59, 63, 64, 65, 66, 69, 77, 79, 82, 83, 83, 87, 93, 97, 98, 101, 103, 103, 104, 104, 107, 109, 109, 110, 112, 113, 114, 115, 117, 124, 124, 144, 352, 352, 353, 354, 355, 356, 356, 361, 394, 394, 395, 395, 396, 396, 399, 401, 403, 404, 406, 407, 899, 901, 901, 901, 906, 910, 911, 912, 912, 913, 915, 925, 927, 941, 952, 955], "ζ = 1/4*": [12, 13, 22, 30, 34, 40, 44, 46, 49, 51, 52, 53, 54, 56, 56, 56, 58, 60, 64, 64, 64, 68, 78, 79, 82, 83, 84, 87, 94, 96, 98, 102, 102, 103, 103, 105, 105, 109, 109, 112, 112, 112, 114, 114, 118, 122, 128, 141, 352, 353, 353, 354, 355, 356, 357, 361, 393, 394, 395, 396, 396, 396, 399, 401, 403, 403, 406, 407, 899, 901, 901, 901, 906, 910, 910, 911, 912, 912, 917, 923, 930, 939, 952, 955], "ζ = 1/2": [23, 23, 23, 23, 41, 41, 44, 44, 46, 46, 54, 54, 55, 55, 56, 56, 59, 59, 61, 61, 66, 66, 80, 80, 81, 81, 86, 86, 95, 95, 100, 100, 102, 102, 103, 103, 107, 107, 110, 110, 114, 114, 114, 114, 120, 120, 135, 135, 352, 352, 353, 353, 356, 356, 359, 359, 393, 393, 396, 396, 396, 396, 400, 400, 403, 403, 407, 407, 900, 900, 901, 901, 908, 908, 910, 910, 912, 912, 920, 920, 935, 935, 954, 954]}}, "density_of_states": {"bin_width_cm-1": 50, "percent_of_modes": [11, 28, 18, 0, 0, 0, 0, 17, 6, 0, 0, 0, 0, 0, 0, 0, 0, 2, 15, 1]}, "mean_frequency_cm-1": 311, "mean_frequency_by_element_cm-1": {"Cs": 62, "Cr": 442, "O": 403}, "debye_temperature_of_the_mean_frequency_K": 597, "widest_gap_cm-1": 490, "branch_groups": [{"branches": 48, "range_cm-1": [0, 150], "kinetic_energy_percent": {"Cs": 50, "O": 39, "Cr": 11}}, {"branches": 8, "range_cm-1": [351, 361], "kinetic_energy_percent": {"O": 100}}, {"branches": 12, "range_cm-1": [390, 409], "kinetic_energy_percent": {"O": 79, "Cr": 21}}, {"branches": 16, "range_cm-1": [899, 961], "kinetic_energy_percent": {"O": 74, "Cr": 26}}], "zero_point_energy_meV_per_atom": 57.9, "vibrational_free_energy_meV_per_atom": {"50 K": 57, "100 K": 51, "200 K": 30, "298 K": 1, "600 K": -127, "1000 K": -351}, "vibrational_entropy_J_per_K_mol_atoms": {"50 K": 6.5, "100 K": 14.4, "200 K": 25.1, "298 K": 32.5, "600 K": 47.5, "1000 K": 59.6}, "isochoric_heat_capacity_J_per_K_mol_atoms": {"50 K": 9.3, "100 K": 13.4, "200 K": 17.4, "298 K": 19.7, "600 K": 23.0, "1000 K": 24.1}, "isochoric_specific_heat_at_298_K_J_per_g_K": 0.361, "mean_on_site_force_constant_N_per_m": {"Cs": 34, "Cr": 1010, "O": 249}, "rms_displacement_along_one_axis_at_298_K_Å": {"Cs": 0.148, "Cr": 0.121, "O": 0.168}, "rms_displacement_along_one_axis_at_0_K_Å": {"Cs": 0.049, "Cr": 0.046, "O": 0.076}, "rms_displacement_by_axis_at_298_K_Å": {"Cs": {"a": 0.147, "b": 0.149, "c": 0.148}, "Cr": {"a": 0.12, "b": 0.123, "c": 0.121}, "O": {"a": 0.165, "b": 0.169, "c": 0.169}}}, "measured": ["Measured: standard entropy 229 J/(mol K) (orthorhombic).", "Measured: standard entropy 229 J/(mol K), or 32.7 J/(K·mol of atoms) (orthorhombic)."], "structure": {"cell": {"a": 8.452, "b": 6.295, "c": 11.216}, "sites": [["Cs", "4c", 0.0153, 0.25, 0.1949], ["Cs", "4c", 0.3315, 0.25, 0.9101], ["Cr", "4c", 0.2647, 0.25, 0.5799], ["O", "4c", 0.208, 0.25, 0.4393], ["O", "4c", 0.4583, 0.25, 0.5876], ["O", "8d", 0.1948, 0.0361, 0.6455]], "relaxed_in": "r²SCAN", "starting_structure": "a measured one from the Crystallography Open Database"}, "ground_state": {"method": "r²SCAN", "program": "dft", "energy_above_hull_meV_per_atom": 0, "magnetic_order": "none"}, "notes_on_the_results": {"notes": ["The zone's boundary is listed only where a wave doubles the cell. The softest mode there has 71% of its kinetic energy on Cs, 17% on O and 12% on Cr."]}, "run_times": {"this_property": ["r²SCAN single point (28 atoms, 32 k-points): 53 s on 4 vCPUs (AMD EPYC).", "r²SCAN single point, 109 runs: from 10 s (28 atoms, 32 k-points) to 40 s (56 atoms, 16 k-points) on 16 vCPUs, summing to 47 min.", "r²SCAN DFPT permittivity and Born charges with their ground state (28 atoms, 16 k-points, further k-points of its own for the field's response): 4 s on one H100 GPU.", "phonopy, phonon spectrum and thermal properties from given force constants (28 atoms): 7 s on 4 vCPUs (AMD EPYC).", "phonopy, phonon density of states from given force constants (28 atoms): 4 s on 4 vCPUs (AMD EPYC).", "phonopy, phonon dispersion from given force constants (28 atoms): 4 s on 4 vCPUs (AMD EPYC).", "Together these used 13 vCPU-hours and 4 s of an H100."]}}